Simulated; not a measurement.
{"formula": "PrCr2B6", "space_group": "Immm", "property": "altermagnetism and spin splitting", "method": {"name": "r²SCAN", "program": "our DFT code", "known_error": "Its classing of a given order agreed with a second analysis for all 137 antiferromagnets in our tests, so it is as sure as the calculated order and structure."}, "notes": ["The class leaves out the moments of the 4f electrons that are held in the core, and so holds only while those have no order of their own.", "The remaining notes are on the crystal's structure and ground state.", "Pr is calculated as trivalent, with its 4f electrons held in the core, so their moment and levels are left out. Its PAW file is pslibrary's, regenerated with an added f projector that was set by agreement with VASP.", "r²SCAN puts the magnetic metals Cr, Fe and Co too low in energy beside many of their compounds, so one that has been made can seem unstable, most of all where that element is among its competing phases.", "r²SCAN can give a metal moments that are too large, or that the real one lacks, and can choose the wrong order."], "values": {"is_altermagnet_without_4f_moments": false, "largest_spin_moment_within_a_sphere_without_4f_moments_μB": 1.18}, "structure": {"cell": {"a": 3.126, "b": 6.643, "c": 8.335}, "sites": [["Pr", "2a", 0, 0, 0], ["Cr", "4j", 0.5, 0, 0.3453], ["B", "4h", 0, 0.1374, 0.5], ["B", "8l", 0, 0.2337, 0.3022]], "relaxed_in": "r²SCAN", "starting_structure": "a calculated one from the Materials Project"}, "ground_state": {"method": "r²SCAN", "program": "our DFT code", "energy_above_hull_meV_per_atom": 27, "magnetic_order_without_4f_moments": "antiferromagnetic"}, "notes_on_the_results": {"notes": ["In the calculated order, spins are opposed in all of the Cr–Cr pairs at 2.58 Å and in all at 3.13 Å. The real crystal's pattern can be another.", "It isn't an altermagnet, since a translation takes one spin's atoms to the other's, which makes the two spins' bands the same at every k-point. None of the orders that were searched is one."]}}